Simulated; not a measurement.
{"formula": "Yb(NH2)2", "space_group": "I4_1/amd", "property": "Bader charges", "method": {"name": "r²SCAN, with Bader's analysis of the density", "program": "our DFT code", "known_error": "In our tests on over 100 crystals, our DFT code's and VASP's mean charges of an element differed by 0.01 e in the median, and by about 0.3 e at most, in perchlorates, where our DFT code's match a calculation with all the electrons."}, "notes": ["A Bader charge is not an oxidation state: in a salt it's usually smaller, and in an alloy it also counts how the atoms share the space.", "Our own script averages the atoms' charges, and gives any maximum of the density on a bond between two like atoms of a non-metal or metalloid to those atoms.", "Electrons between the atoms, as in an electride, count as an atom's unless the density has a maximum there.", "The values leave out spin–orbit coupling.", "The remaining notes are on the crystal's structure and ground state.", "r²SCAN binds trivalent Yb too weakly, by about 0.6 eV for each Yb atom beyond its usual error, and divalent YbCl₂ by 0.4, in our tests against measurement."], "caution": "The crystal's structure or ground state is in some doubt; see the notes after the results.", "values": {"mean_charges_e": {"Yb": 1.65, "N": -1.41, "H": 0.29}, "mean_basin_volumes_Å3": {"Yb": 15.4, "N": 16.9, "H": 4.8}}, "structure": {"origin_choice": 2, "cell": {"a": 5.083, "c": 10.605}, "sites": [["Yb", "4a", 0, 0.75, 0.125], ["N", "8e", 0, 0.25, 0.1059], ["H", "16h", 0, 0.0908, 0.5845]], "relaxed_in": "r²SCAN", "starting_structure": "a measured one from the Crystallography Open Database"}, "ground_state": {"method": "r²SCAN", "program": "our DFT code", "energy_above_hull_meV_per_atom": 15, "magnetic_order": "ferromagnetic", "kind_of_order_is_decided_in_this_method": false}, "notes_on_the_results": {"notes": ["The remaining notes are on the crystal's structure and ground state.", "The magnetic order is undecided, since no order with opposed spins was tried. DFT often gives a metal weak moments that the real one lacks, so this one's may not be real.", "r²SCAN puts ytterbium's filled 4f states too high, which often closes a gap, and then makes its magnetic order unreliable. In that functional the crystal's electrons nearly fill whole bands, so the real one may well be a semiconductor.", "Spin–orbit coupling takes the ground state's density of states at the Fermi level from 0.40 to 0.63 per eV per atom. So large a change may come from a sharp peak, and is then unreliable.", "Its moment on Yb probably comes from its 4f states lying too high, since divalent Yb has none."]}, "run_times": {"this_property": ["Our DFT code, r²SCAN single point with Bader charges (14 atoms, 600 k-points, spin-polarised): 16 s on 16 vCPUs (AMD EPYC)."]}}